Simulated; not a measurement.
{"material": "amorphous Sn₄₂Ga₃₅Zn₂₃ oxide", "family": "amorphous oxide semiconductors", "design": {"base": "Sn", "second": "Zn", "second_percent": 23, "third": "Ga", "third_percent": 35, "fourth": null, "fourth_percent": 0}, "nominal_atomic_percent": {"Ga": 13.49, "O": 61.46, "Sn": 16.18, "Zn": 8.86}, "method": "One cell of this glass, which learned potentials quenched from the melt and DFT then relaxed. One cell's values scatter about the glass's. Springs kept the hot anions from pairing. So fast a quench leaves more disorder than a real glass has, and the composition may really crystallise or unmix. VASP then calculated the cells in r²SCAN+rVV10 at one k-point, without spin. A cell counts as relaxed if no force is over 0.15 eV/Å. A learned potential proposes how the ions follow a strain or a field, and directions in which it slides are pinned. That can leave one cell's modulus a fifth too high. The moduli are Voigt's averages, an upper bound. Neighbours are counted within 1.32 times the cation's usual distance to its three nearest anions, and their means are over the cations. The mean bond length averages each kind of bond's median. The formation energy is from the elements' crystals and molecules, whose runs had their own cutoff and k-meshes, with no correction. The electrons' responses are plain r²SCAN's. The spectrum is of independent electrons on a finer mesh, with the empty bands raised by HSE06's shift. Tauc's line is fitted where α is 30,000 to 200,000 per cm, and no gap is given where it ends well below the cells' lowest transitions. The index is at 633 nm, from ε∞ in a finite field, with that spectrum's dispersion.", "check_against_measurements": {"summary": "Against measurements on dense films and bulk glasses of oxides and oxynitrides, this method's mean error, and its root-mean-square error in a change, were: density 1% low and 5% (45 cases); Young's modulus 18% low and 21% (29 cases); index 1% high and 3% (34 cases); dielectric constant κ 3% low and 37% (76 cases); Tauc gap 13% low and 23% (31 cases, and 1 with no value). Over amorphous materials of all sorts, they were 1% high and 2% for 50 bond lengths, and 1% high and 13% for 53 coordination numbers. No formation energy or thermal conductivity was compared.", "properties": {"density": {"bar": "met", "least_change_taken_as_resolved": "12%"}, "Young's modulus": {"bar": "missed, with an error in a change of 21% (23% among films), against a bar of 11% and 64% for predicting no change", "least_change_taken_as_resolved": "26%"}, "refractive index": {"bar": "missed, with an error in a change of 4.1% among films, against a bar of 3.5% and 19% for predicting no change", "least_change_taken_as_resolved": "7%"}, "dielectric constant κ": {"bar": "missed, with an error in a change of 37% (45% among films), against a bar of 15% and 90% for predicting no change", "least_change_taken_as_resolved": "57%"}, "mean bond length": {"bar": "missed, with an error in a change of 2.7% among films, against a bar of 2% and 22% for predicting no change", "least_change_taken_as_resolved": "4%"}, "mean coordination number": {"bar": "missed, with an error in a change of 13% (15% among films), against a bar of 10% and 69% for predicting no change", "least_change_taken_as_resolved": "17%"}}}, "atoms_in_the_cell": {"Ga": 12, "O": 59, "Sn": 16, "Zn": 9}, "density_g_per_cm3": 5.928, "youngs_modulus_gpa": 109.814, "mean_coordination": 5.054, "mean_bond_length_angstrom": 2.005, "formation_energy_ev_per_atom": -1.805, "bulk_modulus_gpa": 90.71, "shear_modulus_gpa": 42.293, "failures": [], "structure_from_the_learned_potential": {"cubic_cell_side_angstrom": 10.633, "positions_angstrom": {"Ga": [[0.058, 1.585, 9.481], [2.073, 9.902, 9.298], [0.168, 9.907, 6.841], [2.917, 3.832, 6.132], [9.535, 3.072, 1.52], [4.49, 5.914, 9.671], [5.809, 1.015, 5.224], [5.947, 0.956, 8.643], [9.272, 1.893, 6.578], [3.052, 1.615, 3.736], [0.893, 4.71, 10.057], [0.12, 6.038, 1.917]], "O": [[8.311, 8.62, 4.167], [10.183, 4.586, 0.836], [3.26, 7.47, 9.28], [6.159, 9.992, 4.512], [4.059, 1.302, 5.239], [10.365, 3.405, 6.098], [4.054, 6.385, 0.929], [8.694, 7.806, 9.347], [8.25, 5.135, 9.025], [4.469, 1.485, 9.934], [1.181, 6.35, 0.334], [2.421, 3.797, 10.53], [6.278, 8.082, 1.836], [7.64, 3.054, 1.403], [3.484, 5.024, 8.236], [9.072, 0.525, 5.418], [10.16, 2.778, 3.217], [6.594, 8.099, 6.73], [8.0, 0.781, 2.737], [10.594, 3.366, 9.039], [5.243, 2.469, 7.696], [3.453, 10.145, 7.984], [6.325, 5.523, 7.006], [4.574, 4.421, 5.573], [5.205, 4.239, 10.008], [4.956, 4.343, 2.524], [0.076, 10.195, 2.875], [8.981, 6.134, 6.552], [5.832, 0.33, 1.577], [7.036, 5.78, 1.003], [8.107, 3.17, 7.184], [8.214, 9.593, 0.904], [3.943, 7.462, 6.716], [6.699, 0.523, 6.791], [1.628, 5.033, 2.787], [6.664, 6.09, 4.163], [0.873, 7.834, 4.942], [3.013, 10.525, 3.015], [1.806, 5.295, 5.671], [9.534, 7.429, 1.606], [7.323, 1.758, 9.579], [10.131, 0.801, 7.842], [5.925, 7.106, 9.255], [0.925, 8.911, 10.577], [9.7, 1.513, 0.465], [2.559, 2.589, 7.451], [6.651, 2.6, 4.745], [2.09, 2.858, 4.65], [9.952, 5.693, 3.765], [1.854, 7.873, 2.533], [3.433, 9.546, 0.158], [1.402, 10.542, 5.575], [4.173, 6.965, 3.873], [1.702, 0.969, 9.833], [9.379, 8.723, 6.555], [3.446, 2.217, 2.058], [1.058, 8.868, 8.041], [6.039, 9.818, 9.077], [0.536, 5.833, 8.444]], "Sn": [[7.052, 9.644, 2.761], [7.696, 9.626, 5.919], [5.549, 6.236, 2.435], [3.919, 0.607, 1.006], [6.265, 3.631, 6.476], [7.653, 1.01, 0.701], [0.55, 4.118, 4.342], [1.568, 9.406, 3.849], [3.71, 3.143, 9.074], [9.681, 4.558, 7.687], [7.825, 7.53, 0.514], [4.746, 8.601, 8.249], [7.553, 6.772, 8.017], [2.572, 7.766, 0.65], [9.573, 7.261, 4.973], [5.24, 6.475, 5.526]], "Zn": [[2.846, 0.796, 6.701], [0.046, 7.647, 9.255], [2.313, 6.479, 7.545], [3.203, 4.19, 1.66], [9.684, 0.943, 3.641], [10.223, 9.294, 1.282], [6.461, 3.307, 2.949], [7.094, 4.181, 10.378], [2.324, 6.485, 4.043]]}}, "structure_relaxed_by_dft": {"cubic_cell_side_angstrom": 10.614, "positions_angstrom": {"Ga": [[0.076, 1.563, 9.472], [2.091, 9.869, 9.28], [0.179, 9.851, 6.827], [2.907, 3.872, 6.182], [9.524, 3.053, 1.514], [4.482, 5.9, 9.648], [5.799, 1.014, 5.221], [5.941, 0.96, 8.623], [9.266, 1.877, 6.576], [3.05, 1.635, 3.733], [0.884, 4.704, 10.027], [0.11, 6.031, 1.911]], "O": [[8.298, 8.614, 4.139], [10.16, 4.575, 0.827], [3.271, 7.447, 9.266], [6.135, 9.965, 4.504], [4.049, 1.302, 5.238], [10.352, 3.392, 6.089], [4.043, 6.352, 0.938], [8.683, 7.811, 9.319], [8.244, 5.131, 9.015], [4.475, 1.48, 9.922], [1.174, 6.35, 0.322], [2.42, 3.802, 10.505], [6.24, 8.068, 1.831], [7.628, 3.036, 1.389], [3.453, 5.003, 8.176], [9.052, 0.513, 5.405], [10.138, 2.78, 3.221], [6.575, 8.093, 6.722], [7.978, 0.778, 2.733], [10.561, 3.342, 9.024], [5.223, 2.473, 7.67], [3.473, 10.131, 7.965], [6.297, 5.519, 7.02], [4.561, 4.433, 5.549], [5.198, 4.224, 9.972], [4.954, 4.328, 2.537], [0.099, 10.198, 2.85], [8.952, 6.105, 6.525], [5.805, 0.343, 1.575], [7.03, 5.759, 1.01], [8.086, 3.163, 7.164], [8.183, 9.577, 0.883], [3.941, 7.467, 6.71], [6.69, 0.514, 6.792], [1.627, 5.027, 2.782], [6.676, 6.099, 4.177], [0.852, 7.827, 4.927], [3.024, 10.507, 3.007], [1.776, 5.312, 5.675], [9.499, 7.42, 1.587], [7.317, 1.783, 9.556], [10.13, 0.765, 7.836], [5.94, 7.097, 9.262], [0.928, 8.908, 10.559], [9.69, 1.48, 0.47], [2.528, 2.575, 7.458], [6.645, 2.598, 4.734], [2.092, 2.869, 4.669], [9.929, 5.678, 3.75], [1.843, 7.854, 2.527], [3.452, 9.511, 0.159], [1.401, 10.514, 5.561], [4.173, 6.969, 3.863], [1.736, 0.963, 9.838], [9.348, 8.689, 6.553], [3.408, 2.232, 2.04], [1.096, 8.796, 8.009], [6.047, 9.803, 9.092], [0.52, 5.818, 8.421]], "Sn": [[7.016, 9.631, 2.746], [7.681, 9.607, 5.899], [5.554, 6.216, 2.441], [3.887, 0.611, 1.007], [6.251, 3.636, 6.452], [7.632, 1.003, 0.689], [0.555, 4.112, 4.34], [1.574, 9.392, 3.834], [3.695, 3.129, 9.06], [9.658, 4.538, 7.669], [7.786, 7.518, 0.494], [4.762, 8.589, 8.244], [7.554, 6.763, 7.995], [2.574, 7.746, 0.657], [9.536, 7.239, 4.949], [5.231, 6.476, 5.522]], "Zn": [[2.828, 0.803, 6.689], [0.043, 7.626, 9.262], [2.279, 6.525, 7.526], [3.2, 4.212, 1.66], [9.672, 0.945, 3.633], [10.193, 9.291, 1.273], [6.45, 3.265, 2.93], [7.092, 4.146, 10.343], [2.325, 6.473, 4.047]]}}, "run_times": ["melt and quench on the learned potential PET-MAD-S 1.6 (with VASP's single points, to correct its pressure), 6 runs (96 to 104 atoms): 2,501 to 5,936 s each on 16 vCPUs (AMD EPYC, Intel Xeon).", "r²SCAN+rVV10 relaxation in VASP, 6 runs (96 to 104 atoms): 725 to 1,533 s each on 16 vCPUs (AMD EPYC, Intel Xeon).", "r²SCAN response to a field in VASP, 4 runs (101 to 104 atoms): 1,574 to 3,878 s each on 16 vCPUs (AMD EPYC, Intel Xeon).", "r²SCAN+rVV10 force constants in VASP, 4 runs (101 to 104 atoms): 1,566 to 2,545 s each on 16 vCPUs (AMD EPYC, Intel Xeon).", "r²SCAN+rVV10 elastic constants in VASP, 6 runs (96 to 104 atoms): 2,270 to 4,288 s each on 16 vCPUs (AMD EPYC, Intel Xeon).", "HSE06 levels in VASP, 4 runs (101 to 104 atoms): 378 to 1,359 s each on 16 vCPUs (AMD EPYC).", "r²SCAN optical spectrum in VASP, 4 runs (101 to 104 atoms): 1,232 to 2,815 s each on 16 vCPUs (AMD EPYC, Intel Xeon)."]}